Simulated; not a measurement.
{"formula": "Li2Pb2NpO6", "space_group": "P-3", "property": "magnetic ground state among collinear orders", "method": {"name": "r²SCAN+rVV10", "program": "dft", "known_error": "On compounds of Ce, Yb and the actinides in our tests, it told rightly whether a magnet has a net moment or is an antiferromagnet in 29 of 41, and gave moments to 30 of 43 that have no magnetic order."}, "notes": ["The moments are spins alone, and a site's is that within a sphere whose radius is about 0.4 of its atom's shortest bond.", "The values with spin–orbit coupling rest on a further run, with no atom moved and the spins started along c. All the others leave it out. A small change in an actinide's spin doesn't show that the coupling matters little.", "A partly filled 5f shell has several states in r²SCAN, and a calculation can end in one that is up to 0.1 eV per atom above the lowest, with another gap and another ranking of the magnetic orders.", "The moments on neptunium are the spins alone, without the orbital moment, which opposes the spin and is usually as large or larger. The real moments on neptunium, and their order, may be quite different, or they may vanish.", "r²SCAN puts the filled 5f levels of neptunium too high and the empty ones too low, so the real gap may be much wider than r²SCAN's, as it was by 1.5 to 2 eV in our tests of three dioxides.", "With spin–orbit coupling a gap in r²SCAN+rVV10 is usually too narrow, so it needn't be nearer the real one than the gap without."], "caution": "Some of these results are doubtful; see the notes after them.", "structure": {"cell": {"a": 5.352, "c": 6.996}, "sites": [["Li", "2d", "1/3", "2/3", 0.0861], ["Pb", "2d", "1/3", "2/3", 0.6476], ["Np", "1a", 0, 0, 0], ["O", "6g", 0.012, 0.3259, 0.8353]], "relaxed_in": "r²SCAN+rVV10", "starting_structure": "a calculated one from the Alexandria database"}, "values": {"magnetic_order": "ferromagnetic", "kind_of_order_is_decided_in_this_method": false, "net_moment_μB_per_formula_unit": 1.0, "magnetisation_T": 0.067, "site_moments_μB": {"Np": 1.03, "O": -0.04}, "with_spin_orbit": {"sizes_of_spin_moments_μB": {"Np": 0.95}, "net_spin_moment_μB_per_formula_unit": 0.95}, "without_it_on_the_same_k_points": {"sizes_of_spin_moments_μB": {"Np": 1.03}, "net_spin_moment_μB_per_formula_unit": 1.0}, "list_of_orders": [{"order": "spins opposed in none of the Np–Np pairs at 5.35 Å and all at 7.00 Å", "energy_meV_per_magnetic_atom": -0.2}, {"order": "parallel spins", "energy_meV_per_magnetic_atom": 0}, {"order": "spins opposed in 2/3 of the Np–Np pairs at 5.35 Å and none at 7.00 Å", "energy_meV_per_magnetic_atom": 0.4}, {"order": "spins opposed in 2/3 of the Np–Np pairs at 5.35 Å and all at 7.00 Å", "energy_meV_per_magnetic_atom": 0.4}]}, "ground_state": {"method": "r²SCAN+rVV10", "program": "dft", "energy_above_hull_meV_per_atom": 63}, "notes_on_the_results": {"notes": ["By their coarse meshes of k-points, the list's energies can be several meV off.", "The lowest orders that were compared lie within 1 meV per magnetic atom of each other, so in this method the crystal would order only below about 10 K, if at all, unless other pairs of spins couple more strongly.", "The magnetic order is undecided, since the lowest states are too close to rank with confidence. One of them has opposed spins and no net moment, and the values are for another.", "No state is clearly lower than this one, of those found from nine collinear starts. The list's distances and energies, per Np, are from rougher runs with fewer k-points, on the structure relaxed from parallel spins. With the full k-points, and relaxed only where that promised a gain, the best other state lies 0.2 meV per Np lower. That is so slight that parallel spins are shown by convention. The gap depends on the order: in r²SCAN+rVV10 and on the same k-points, another state, with opposed spins and no net moment, has a gap that is 0.06 eV wider. The list leaves out the state without moments, which lies at +662."]}}